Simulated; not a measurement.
{"formula": "RbKSiTe2S", "space_group": "C2/m", "property": "relaxed structure and formation energy", "method": {"name": "r²SCAN+rVV10", "program": "dft"}, "notes": ["The values with spin–orbit coupling rest on a further run, with no atom moved. All the others leave it out.", "The hull is built from a list of measured and predicted phases of these elements, in the same method. Most of those were relaxed by a learned potential and then loosely by DFT, which in a few left the potential's cell as it was.", "A label such as Te1 counts that element's sites, in the structure's order.", "The formation energy is relative to bcc Rb, bcc K, diamond Si, trigonal Te and orthorhombic S₈.", "Our list of phases has no other structure of this formula, so none was compared.", "The gap in r²SCAN+rVV10 is typically 20 to 30% too narrow, by our tests."], "structure": {"cell": {"a": 14.475, "b": 7.124, "c": 10.524, "beta": 128.48}, "sites": [["Rb", "4i", 0.222, 0, 0.8336], ["K", "4i", 0.414, 0, 0.6447], ["Si", "4i", 0.1086, 0, 0.1713], ["Te", "4i", 0.1017, 0, 0.3984], ["Te", "4i", 0.3059, 0, 0.2435], ["S", "4g", 0, 0.2292, 0]], "relaxed_in": "r²SCAN+rVV10", "before_relaxation": {"source": "a calculated one from the Open Quantum Materials Database", "space_group": "C2/m", "cell": {"a": 14.976, "b": 7.262, "c": 10.782, "beta": 128.27}, "sites": [["Rb", "4i", 0.2009, 0, 0.8184], ["K", "4i", 0.4118, 0, 0.631], ["Si", "4i", 0.1071, 0, 0.1651], ["Te", "4i", 0.1093, 0, 0.3973], ["Te", "4i", 0.2982, 0, 0.2298], ["S", "4g", 0, 0.2254, 0]]}}, "values": {"formation_energy_eV_per_atom": -0.959, "energy_above_hull_meV_per_atom": 17, "cohesive_energy_eV_per_atom": 3.4, "band_gap_eV": 2.0, "gap_is_direct": true, "least_direct_gap_eV": 2.0, "density_g_per_cm3": 3.44, "volume_Å3_per_atom": 35.4, "magnetic_order": "none", "formation_energy_with_spin_orbit_eV_per_atom": -0.955, "band_gap_with_spin_orbit_eV": 1.92, "least_direct_gap_with_spin_orbit_eV": 1.92, "dimensions_of_bonding": 3, "is_polar": false, "nearest_neighbours_Å": {"Si–S": 2.2, "Si–Te": 2.45, "K–Te": 3.45, "Rb–Te": 3.62}, "neighbours": {"Rb": "5 Te at 3.62 to 3.75 Å and 2 S at 3.77 Å [distorted RbTe₅S₂ pentagonal bipyramid]", "K": "5 Te at 3.45 to 3.58 Å and 2 S at 3.67 Å", "Si": "2 S at 2.20 Å (96° apart) and 2 Te at 2.45 and 2.46 Å [SiS₂Te₂ tetrahedron, angles 96 to 116°]", "Te1": "1 Si at 2.45 Å, 3 K (1 at 3.55 and 2 at 3.58 Å) and 2 Rb at 3.70 and 3.75 Å", "Te2": "1 Si at 2.46 Å, 2 K at 3.45 and 3.47 Å and 3 Rb (2 at 3.62 and 1 at 3.68 Å)", "S": "2 Si at 2.20 Å (84° apart), 2 K at 3.67 Å and 2 Rb at 3.77 Å"}, "shortest_distances_of_other_pairs_Å": {"Si–Si": 2.96}, "lowest_mixture_of_other_formulas": [{"formula": "K3SiTe3", "space_group": "C2/m", "share_of_atoms": 0.389, "formation_energy_eV_per_atom": -0.974, "structure_is_from": "the Materials Project"}, {"formula": "Rb2Si2S5", "space_group": "C2/c", "share_of_atoms": 0.3, "formation_energy_eV_per_atom": -1.181, "structure_is_by_analogy": true}, {"formula": "Rb2SiTe4", "space_group": "P2_1/c", "share_of_atoms": 0.233, "formation_energy_eV_per_atom": -0.715, "structure_is_by_analogy": true}, {"formula": "Rb3SiTe3", "space_group": "C2/m", "share_of_atoms": 0.078, "formation_energy_eV_per_atom": -0.982, "structure_is_by_analogy": true}], "energy_above_that_mixture_meV_per_atom": 17}, "notes_on_the_results": {"notes": ["DFT reaches this structure both by itself and after a learned potential has taken the relaxation's first steps. No distortion of lower symmetry was looked for, except any that an order of spins or orbitals brings, so the crystal may be unstable against one.", "Through its 2 Te and 2 S, Si shares an edge with 1 Si. That count leaves out Rb and K.", "No moments survive from a start with parallel spins.", "The band gap is direct, at the zone-boundary point k = (1, 0, −0.5). Here k is in the reciprocal axes of the conventional cell."], "on_the_method": {"known_error": "On compounds with a large volume per atom in our tests, it missed measured formation enthalpies by 0.06 eV per atom and volumes by 1.7% on average. Its competing phases and elements may have used any of our builds. Put on one zero, their energies agreed within 0.13 meV per atom in nine of ten, but about one magnetic run in fifty ended in another state."}}, "run_times": {"relaxation_and_ground_state": ["The learned potential PET-MAD, first guess at the structure, which DFT may not use (12 atoms): 8 s on 4 vCPUs (AMD EPYC).", "r²SCAN+rVV10 single point, 3 runs (12 atoms): from 11 s (18 k-points) to 25 s (24 k-points, spin-polarised) on 4 vCPUs (Intel Xeon), summing to 60 s.", "r²SCAN+rVV10 relaxation, 3 runs (12 atoms): from 12 s (18 k-points, 6 steps) to 17 s (24 k-points, 8 steps) on 16 vCPUs (Intel Xeon), summing to 45 s.", "r²SCAN+rVV10 single point with band energies (12 atoms, 24 k-points, bands at 73 k-points): 11 s on 16 vCPUs (Intel Xeon).", "r²SCAN+rVV10 single point with band energies, 2 runs (12 atoms, 24 k-points): 17 s (bands at 11 k-points) and 21 s (bands at 18 k-points) on 4 vCPUs (Intel Xeon).", "r²SCAN+rVV10+SOC single point with band energies (12 atoms, 18 k-points, bands at 10 k-points): 6 s on 16 vCPUs (AMD EPYC).", "Together these used 24 vCPU-minutes."]}}